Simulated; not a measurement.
{"formula": "Ba3YFe2O9", "space_group": "P3m1", "property": "orbital make-up of the electronic states", "method": {"name": "r²SCAN+U (U = 2.5 eV on Fe), with Löwdin's projections of the states", "program": "our DFT code", "known_error": "In our tests on eleven compounds of Cr to Ni, VASP's U, which acts on other orbitals than our DFT code's, gave the d states 1 to 9 points more of the valence edge, in one made the lowest empty state another band's, and moved the d states' centre up by up to 0.4 eV and the anion's p down by up to 0.6 in the five where those were compared, while another choice of orbitals often changes a share by 10 to 60% of itself."}, "notes": ["Our DFT code projects the states on free atoms' orbitals, made orthogonal by Löwdin's method, and our own script averages over energy, so counts and shares are approximate.", "A shell's centre is the mean energy of the middle 80% of its filled states, over all its element's atoms, and its marks are the means around their 10% and 90% points. Its count includes its share of the bonds, so a formally empty shell has one too.", "What a shell has below the lowest energy that is counted, as in the 2s bands of N, O and F, is left out, so its count can be short.", "Energies are from the valence-band top, and states are counted down to −12 eV, or −17 for Ba 5p. A shell may have gaps between its marks, so its centre is a mean and needn't be a level. Weight in a distant band can pull a mark far out, and the centre too.", "The U lowers the filled states of the shell that it acts on and raises the empty ones, so these figures depend on its size.", "The shares of the highest filled and the lowest empty state are means over any states that are degenerate with them. Those within 0.3 eV can differ, since a flatter band nearby can outweigh that state.", "The rest of the states lies in shells that aren't named, such as most elements' outer s, or in no orbital, as between the atoms. Most metals' empty p shells aren't projected on, so their neighbours' counts and shares take in part of that weight.", "The empty d shell of Ba is projected on for the shares, and not for the counts.", "The d shells of Ba and Y are wide enough to take in part of the neighbours' states, so their weight in the filled states can be too high.", "These states are calculated without spin–orbit coupling, which would split Ba 5p.", "The remaining notes are on the crystal's structure and ground state.", "In our tests on oxides, the gap in r²SCAN with a U missed measured ones by 0.5 eV on average, and was about as often too wide as too narrow.", "r²SCAN+U can choose the wrong magnetic order, or give one to a crystal that really has none."], "caution": "The crystal's structure or ground state is in some doubt; see the notes after the results.", "structure": {"cell": {"a": 5.823, "c": 14.363}, "sites": [["Ba", "1a", 0, 0, 0], ["Ba", "1a", 0, 0, 0.4993], ["Ba", "1b", "1/3", "2/3", 0.1521], ["Ba", "1b", "1/3", "2/3", 0.8541], ["Ba", "1c", "2/3", "1/3", 0.3392], ["Ba", "1c", "2/3", "1/3", 0.6631], ["Y", "1a", 0, 0, 0.2484], ["Y", "1a", 0, 0, 0.7503], ["Fe", "1b", "1/3", "2/3", 0.4088], ["Fe", "1b", "1/3", "2/3", 0.5896], ["Fe", "1c", "2/3", "1/3", 0.0915], ["Fe", "1c", "2/3", "1/3", 0.9061], ["O", "3d", 0.1799, 0.8201, 0.3427], ["O", "3d", 0.1803, 0.8197, 0.6552], ["O", "3d", 0.4757, 0.5243, 0.4979], ["O", "3d", 0.52, 0.48, 0.0117], ["O", "3d", 0.8195, 0.1805, 0.1662], ["O", "3d", 0.8279, 0.1721, 0.8368]], "relaxed_in": "r²SCAN+U (U = 2.5 eV on Fe)", "starting_structure": "a guess, made by putting other elements into another crystal's structure, and relaxing or resizing it with learned potentials"}, "values": {"filled_shells": {"Ba 5p": {"electrons_per_atom": 5.9, "centre_eV": -11.38, "lower_mark_eV": -11.8, "upper_mark_eV": -10.4}, "Y 4d": {"electrons_per_atom": 1.4, "centre_eV": -3.25, "lower_mark_eV": -7.4, "upper_mark_eV": -1.6}, "Fe 3d": {"electrons_per_atom": 5.6, "centre_eV": -5.85, "lower_mark_eV": -7.4, "upper_mark_eV": -2.6}, "O 2p": {"electrons_per_atom": 5.1, "centre_eV": -2.64, "lower_mark_eV": -5.2, "upper_mark_eV": -1.1}}, "shares_within_0.3_eV_of_the_valence_band_top_percent": {"O 2p": 69, "Fe 3d": 21, "Y 4d": 2, "Ba 5d": 2, "the rest": 5}, "shares_within_0.3_eV_of_the_conduction_band_bottom_percent": {"O 2p": 58, "Fe 3d": 31, "Ba 5d": 3, "Y 4d": 1, "the rest": 6}, "shares_of_the_highest_filled_state_percent": {"O 2p": 72, "Fe 3d": 20, "Ba 5d": 2, "Y 4d": 2, "the rest": 4}, "shares_of_the_lowest_empty_state_percent": {"O 2p": 55, "Fe 3d": 33, "Ba 5d": 4, "the rest": 8}, "other_spins_edge_below_the_valence_band_top_eV": 0.54, "other_spins_edge_above_the_conduction_band_bottom_eV": 0.48, "top_and_bottom_have_opposite_spins": false}, "ground_state": {"method": "r²SCAN+U", "program": "our DFT code", "energy_above_hull_meV_per_atom": 8, "magnetic_order": "ferrimagnetic", "kind_of_order_is_decided_in_this_method": false}, "notes_on_the_results": {"notes": ["The highest energy at which Ba 5p holds most of the states is −10.82 eV, and the next band begins 2.85 eV above that.", "The remaining notes are on the crystal's structure and ground state.", "The crystal's relaxation began in space group P6_3/mmc with 30 atoms in the primitive cell, and didn't keep that symmetry.", "Another structure of this formula, one built by analogy with a form of Ba₃YRu₂O₉, in space group Cmc2_1, lies 6 meV per atom below the crystal.", "The magnetic order is undecided, since the states that were compared may fill their orbitals differently.", "Against the structure on which the magnetic orders were first compared, the lowest one's relaxation shifts atoms by up to 0.15 Å."]}, "run_times": {"this_property": ["Our DFT code, r²SCAN+U single point with density of states, 2 runs (30 atoms, 108 k-points, 484-point k-mesh for the density of states, spin-polarised): 3.9 to 4.0 min each on 16 vCPUs (AMD EPYC).", "Of these, the runs added for the analysis of the shells (methods run: r²SCAN+U) used 63 vCPU-minutes.", "Of these, the runs added for the analysis of the band edges (methods run: r²SCAN+U) used 65 vCPU-minutes.", "A calculation may also rest on runs that weren't added for it."]}}